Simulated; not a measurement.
{"formula": "Li2PbO3", "space_group": "C2/c", "property": "relaxed structure and formation energy", "method": {"name": "r²SCAN", "program": "dft", "known_error": "On oxides and halides in our tests, it missed measured formation enthalpies by 0.07 eV per atom and volumes by 1% on average. Its competing phases and elements may have used any of our builds. Put on one zero, their energies agreed within 0.13 meV per atom in nine of ten, but about one magnetic run in fifty ended in another state."}, "notes": ["A learned potential took the relaxation's first steps, and DFT finished it. No distortion of lower symmetry was looked for, except any that an order of spins or orbitals brings, so the crystal may be unstable against one.", "The values with spin–orbit coupling rest on a further run, with no atom moved. All the others leave it out. In our tests on four compounds of Pb, formation energies lay 0.12 eV per atom below measured enthalpies on average without the coupling, and 0.03 below with it.", "The hull is built from a list of measured and predicted phases of these elements, in the same method. Most of those were relaxed by a learned potential and then loosely by DFT, which in a few left the potential's cell as it was.", "Without spin–orbit coupling, which lowers free atoms of Tl, Pb, Bi and Po, the cohesive energy is too high.", "A label such as Li1 counts that element's sites, in the structure's order.", "The formation energy is relative to bcc Li, fcc Pb and O₂ molecules.", "The gap in r²SCAN is typically 20 to 30% too narrow, by our tests."], "structure": {"cell": {"a": 5.478, "b": 9.491, "c": 10.162, "beta": 100.23}, "sites": [["Li", "4c", 0.25, 0.25, 0], ["Li", "4e", 0, 0.5849, 0.25], ["Li", "8f", 0.2286, 0.4245, 0.4988], ["Pb", "4e", 0, 0.2488, 0.25], ["Pb", "4e", 0, 0.9162, 0.25], ["O", "8f", 0.121, 0.0819, 0.1287], ["O", "8f", 0.1292, 0.4109, 0.1249], ["O", "8f", 0.131, 0.2463, 0.6285]], "relaxed_in": "r²SCAN", "before_relaxation": {"source": "a calculated one from the Open Quantum Materials Database", "space_group": "C2/c", "cell": {"a": 5.476, "b": 9.482, "c": 10.117, "beta": 100.18}, "sites": [["Li", "4c", 0.25, 0.25, 0], ["Li", "4e", 0, 0.585, 0.25], ["Li", "8f", 0.2302, 0.423, 0.4994], ["Pb", "4e", 0, 0.2497, 0.25], ["Pb", "4e", 0, 0.9172, 0.25], ["O", "8f", 0.123, 0.0833, 0.1259], ["O", "8f", 0.127, 0.4144, 0.124], ["O", "8f", 0.1286, 0.2468, 0.6256]]}}, "values": {"formation_energy_eV_per_atom": -1.575, "energy_above_hull_meV_per_atom": 9, "cohesive_energy_eV_per_atom": 3.99, "band_gap_eV": 2.13, "gap_is_direct": false, "least_direct_gap_eV": 2.18, "density_g_per_cm3": 6.88, "volume_Å3_per_atom": 10.83, "magnetic_order": "none", "formation_energy_with_spin_orbit_eV_per_atom": -1.535, "band_gap_with_spin_orbit_eV": 2.14, "least_direct_gap_with_spin_orbit_eV": 2.17, "dimensions_of_bonding": 3, "is_polar": false, "nearest_neighbours_Å": {"Li–O": 2.14, "Pb–O": 2.17}, "neighbours": {"Li1, Li2 and Li3": "6 O at 2.14 to 2.31 Å [LiO₆ octahedron, angles 86 to 95°]", "Pb1 and Pb2": "6 O at 2.17 to 2.20 Å [PbO₆ octahedron]", "O1 and O3": "2 Pb at 2.17 to 2.18 Å and 4 Li at 2.22 to 2.31 Å", "O2": "4 Li at 2.14 to 2.27 Å and 2 Pb at 2.19 and 2.20 Å"}, "shortest_distances_of_other_pairs_Å": {"Li–Li": 2.89, "Li–Pb": 3.09, "Pb–Pb": 3.16}, "lowest_mixture_of_other_formulas": [{"formula": "Li4PbO4", "space_group": "Cmcm", "share_of_atoms": 0.75, "formation_energy_eV_per_atom": -1.742, "structure_is_from": "the Materials Project"}, {"formula": "PbO2", "space_group": "P4_2/mnm", "share_of_atoms": 0.25, "formation_energy_eV_per_atom": -0.964, "structure_is_from": "the Materials Project"}], "energy_above_that_mixture_meV_per_atom": -27}, "notes_on_the_results": {"notes": ["Through their 6 O, Li1 and Li3 each share edges with 8 Li and 4 Pb, and corners with 2 Li (Li–O–Li 178 to 179°) and 4 Pb. Through its 6 O, Li2 shares edges with 6 Li and 6 Pb, and corners with 6 Li (Li–O–Li 178 to 179°). Through its 6 O, each Pb shares edges with 9 Li and 3 Pb, and corners with 6 Li.", "The crystal lies 9 meV per atom above another structure of this formula, one from the Materials Project in space group C2/c too but with its atoms arranged differently. That structure has a formation energy of −1.583 eV per atom and 10.7 Å³ per atom, and is listed with 12 atoms in its primitive cell. On its own mesh of k-points, that structure's gap is 1.6 eV in r²SCAN.", "No moments survive from a start with parallel spins.", "The band gap is indirect, from the zone-boundary point k = (0, 1, 0) to Γ. The least direct gap lies at Γ. Here k is in the reciprocal axes of the conventional cell."]}, "run_times": {"relaxation_and_ground_state": ["The learned potential PET-MAD, first guess at the structure, which DFT may not use (24 atoms): 11 s on 4 vCPUs (Intel Xeon).", "r²SCAN single point, 2 runs (24 atoms): 9 s (30 k-points) and 15 s (40 k-points, spin-polarised) on 4 vCPUs (AMD EPYC).", "r²SCAN single point (24 atoms, 144 k-points): 9 s on 16 vCPUs (AMD EPYC).", "r²SCAN relaxation (24 atoms, 40 k-points, 4 steps): 7 s on 16 vCPUs (AMD EPYC).", "r²SCAN single point with band energies, 2 runs (24 atoms, 40 k-points): 11 s (bands at 108 k-points) and 11 s (bands at 58 k-points) on 16 vCPUs (AMD EPYC).", "r²SCAN single point with band energies (24 atoms, 40 k-points, bands at 17 k-points): 14 s on 4 vCPUs (AMD EPYC).", "r²SCAN+SOC single point with band energies (24 atoms, 30 k-points, bands at 11 k-points): 18 s on 16 vCPUs (AMD EPYC).", "Together these used 18 vCPU-minutes."]}}